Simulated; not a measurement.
{"formula": "MnPd12Sn3", "space_group": "P4/mmm", "property": "relaxed structure and formation energy", "method": {"name": "r²SCAN", "program": "dft", "known_error": "On magnetic metals in our tests, it missed measured formation enthalpies by 0.08 eV per atom and volumes by 2% on average. Its competing phases and elements may have used any of our builds. Put on one zero, their energies agreed within 0.13 meV per atom in nine of ten, but about one magnetic run in fifty ended in another state."}, "notes": ["A learned potential took the relaxation's first steps, and DFT finished it. No distortion of lower symmetry was looked for, except any that an order of spins or orbitals brings, so the crystal may be unstable against one.", "The values with spin–orbit coupling rest on a further run, with no atom moved and the spins started along c. All the others leave it out.", "The hull is built from a list of measured and predicted phases of these elements, in the same method. Most of those were relaxed by a learned potential and then loosely by DFT, which in a few left the potential's cell as it was.", "In our tests the cohesive energies of 22 transition metals missed by 0.4 eV per atom on average, and a compound carries its elements' errors in proportion.", "The states at the Fermi level are averaged over about 0.1 eV.", "A label such as Pd1 counts that element's sites, in the structure's order.", "The formation energy is relative to antiferromagnetic δ-Mn (lower in r²SCAN than its usual form), fcc Pd (ferromagnetic in r²SCAN, unlike the real metal; the moments lower that metal by about 10 meV per Pd atom) and grey Sn.", "Our list of phases has no other structure of this formula, so none was compared.", "r²SCAN puts grey tin, the reference for Sn, about 0.1 eV per atom too far below white tin, the metal (against the real difference in Mehl et al., arXiv:2010.07168). So a metal's formation energy can be about 0.1 eV too high for each Sn atom, as our fit to measured intermetallics also finds, with a wide scatter. That changes its energy above the hull only where elemental Sn is a competing phase.", "r²SCAN can give a metal moments that are too large, or that the real one lacks, and can choose the wrong order."], "caution": "Some of these results are doubtful; see the notes after them.", "values": {"formation_energy_eV_per_atom": -0.455, "energy_above_hull_meV_per_atom": 11, "cohesive_energy_eV_per_atom": 4.34, "band_gap_eV": 0.0, "states_at_fermi_level_per_eV_per_atom": 0.5, "unenhanced_sommerfeld_coefficient_mJ_per_K2_per_mol_of_atoms": 1.18, "density_g_per_cm3": 11.13, "volume_Å3_per_atom": 15.75, "magnetic_order": "ferromagnetic", "kind_of_order_is_decided_in_this_method": false, "net_moment_μB_per_formula_unit": 4.88, "formation_energy_with_spin_orbit_eV_per_atom": -0.45, "band_gap_with_spin_orbit_eV": 0.0, "states_at_fermi_level_with_spin_orbit_per_eV_per_atom": 0.5, "dimensions_of_bonding": 3, "is_polar": false, "nearest_neighbours_Å": {"Mn–Pd": 2.76, "Pd–Pd": 2.76, "Pd–Sn": 2.8}, "neighbours": {"Mn": "12 Pd (8 at 2.76 and 4 at 2.82 Å) [cuboctahedron]", "Pd1": "8 Pd at 2.76 Å and 4 Mn at 2.82 Å [cuboctahedron]", "Pd2, Pd3 and Pd5": "4 Sn at 2.82 to 2.84 Å and 8 Pd at 2.82 to 2.83 Å [cuboctahedron]", "Pd4": "2 Mn at 2.76 Å, 8 Pd (2 at 2.76, 4 at 2.82 and 2 at 2.83 Å) and 2 Sn at 2.80 Å [cuboctahedron]", "Sn1 and Sn2": "12 Pd at 2.80 to 2.84 Å [cuboctahedron]"}, "shortest_distances_of_other_pairs_Å": {"Mn–Sn": 3.88, "Mn–Mn": 3.99, "Sn–Sn": 3.99}, "lowest_mixture_of_other_formulas": [{"formula": "Pd3Sn", "space_group": "Pm-3m", "share_of_atoms": 0.75, "formation_energy_eV_per_atom": -0.5, "structure_is_from": "the Materials Project"}, {"formula": "MnPd3", "space_group": "I4/mmm", "share_of_atoms": 0.25, "formation_energy_eV_per_atom": -0.364, "structure_is_from": "the Materials Project"}], "energy_above_that_mixture_meV_per_atom": 11}, "structure": {"cell": {"a": 3.991, "c": 15.816}, "sites": [["Mn", "1a", 0, 0, 0], ["Pd", "1c", 0.5, 0.5, 0], ["Pd", "1d", 0.5, 0.5, 0.5], ["Pd", "2h", 0.5, 0.5, 0.2477], ["Pd", "4i", 0, 0.5, 0.1209], ["Pd", "4i", 0, 0.5, 0.3732], ["Sn", "1b", 0, 0, 0.5], ["Sn", "2g", 0, 0, 0.2452]], "relaxed_in": "r²SCAN", "before_relaxation": {"source": "a calculated one from the Alexandria database", "space_group": "P4/mmm", "cell": {"a": 4.021, "c": 15.965}, "sites": [["Mn", "1a", 0, 0, 0], ["Pd", "1c", 0.5, 0.5, 0], ["Pd", "1d", 0.5, 0.5, 0.5], ["Pd", "2h", 0.5, 0.5, 0.2473], ["Pd", "4i", 0, 0.5, 0.1199], ["Pd", "4i", 0, 0.5, 0.373], ["Sn", "1b", 0, 0, 0.5], ["Sn", "2g", 0, 0, 0.2447]]}}, "notes_on_the_results": {"notes": ["The relaxed crystal is itself among the listed phases, one from Alexandria.", "The magnetic order is undecided, since the lowest states are too close to rank with confidence."]}, "run_times": {"relaxation_and_ground_state": ["The learned potential PET-OMat, first guess at the structure, which DFT may not use (16 atoms): 7 s on 4 vCPUs (AMD EPYC).", "r²SCAN single point (16 atoms, 32 k-points, spin-polarised): 30 s on 4 vCPUs (Intel Xeon).", "r²SCAN single point, 12 runs (spin-polarised): from 10 s (16 atoms, 196 k-points, light settings) to 95 s (64 atoms, 64 k-points, light settings) on 16 vCPUs (AMD EPYC), summing to 7.1 min.", "r²SCAN relaxation (16 atoms, 243 k-points, spin-polarised, 6 steps): 28 s on 16 vCPUs (AMD EPYC).", "r²SCAN single point with band energies (16 atoms, 1,152 k-points, bands at 111 k-points, spin-polarised): 49 s on 16 vCPUs (AMD EPYC).", "r²SCAN single point with density of states (16 atoms, 98 k-points, 784-point k-mesh for the density of states, spin-polarised): 20 s on 16 vCPUs (AMD EPYC).", "r²SCAN+SOC single point with density of states (16 atoms, 98 k-points, 784-point k-mesh for the density of states): 68 s on 16 vCPUs (AMD EPYC).", "Together these used 2.7 vCPU-hours."]}}